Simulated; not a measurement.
{"formula": "MgIn2F8", "space_group": "C2/m", "property": "refractive index and optical absorption", "method": {"name": "r²SCAN by independent particles, moved to HSE06's gap, without excitons, local fields, phonons or spin–orbit coupling", "program": "dft", "known_error": "In our tests on 54 crystals with direct gaps over 1.2 eV, it missed the refractive index measured below the gap by 3% on average, while Abbe numbers were about a quarter too high, and absorption near the edge was often only half the measured."}, "notes": ["The onsets rest on HSE06's gap, which is too narrow in such halides, and leave out excitons, which lower a real edge and so take back part of that error. In our tests on five, that gap lay from 1.5 eV under the measured edge of absorption to 0.3 above it.", "The remaining notes are on the crystal's structure and ground state.", "The gap of a halide in r²SCAN is typically 25 to 35% too narrow, by our tests."], "structure": {"cell": {"a": 8.786, "b": 6.647, "c": 4.844, "beta": 106.1}, "sites": [["Mg", "2a", 0, 0, 0], ["In", "4i", 0.3212, 0, 0.5779], ["F", "4i", 0.1472, 0, 0.7768], ["F", "4i", 0.4294, 0, 0.2357], ["F", "8j", 0.1439, 0.1943, 0.2746]], "relaxed_in": "r²SCAN", "starting_structure": "a calculated one from the Alexandria database"}, "values": {"refractive_index_at_long_wavelengths": 1.49, "electronic_permittivity": 2.21, "refractive_index_at_589_nm": 1.49, "refractive_index_at_589_nm_by_polarisation": {"nearly perpendicular to the ab plane": 1.48, "along b": 1.49, "at 3° from a": 1.51}, "birefringence_at_long_wavelengths": 0.027, "birefringence_at_589_nm": 0.028, "abbe_number": 81, "onset_of_direct_absorption_at_1_per_μm_eV": 6.5, "onset_above_band_gap_eV": 0.08, "onset_of_direct_absorption_at_10_per_μm_eV": 7.5, "direct_absorption_at_589_nm_per_μm": 0, "efficiency_of_an_ideal_solar_cell_0.5_μm_thick_by_direct_absorption_percent": 0.0}, "ground_state": {"method": "r²SCAN", "program": "dft", "energy_above_hull_meV_per_atom": 22, "magnetic_order": "none"}, "notes_on_the_results": {"notes": ["Every transition is moved up by 1.44 eV, which makes the least direct gap 6.44 eV, as in HSE06. The band gap in HSE06 is 6.42 eV, and without phonons nothing is absorbed between the two.", "The transition across r²SCAN's least direct gap, at Γ, is allowed: its Kane energy 2|p|²/m is 1.28 eV, as a mean over polarisations.", "Some polarisation reaches 1 per μm at 6.45 eV, and at 7.08 eV all of them do, a spread of 0.63 eV. The first polarisation lies at 35° from c and the last at 19° from a, 90° apart.", "Up to 13 eV, the mean ε₂, smoothed, has a peak of 1.0 at 9.5 eV."]}, "run_times": {"this_property": ["HSE06 single point with band energies (11 atoms, 36 k-points, bands at 4 k-points): 12 s on 16 vCPUs (AMD EPYC).", "r²SCAN single point with independent-particle optics, 2 runs (11 atoms, 144 k-points): 15 s (1 k-point for the optics, 21 empty bands) and 6.0 min (31 empty bands) on 4 vCPUs (AMD EPYC).", "Together these used 28 vCPU-minutes."]}}